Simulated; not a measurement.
{"material": "amorphous SiO₂/largely crystalline HfO₂ with an oxide layer of 50% Ce and 50% In", "family": "dipole layers between amorphous silica and largely crystalline hafnia", "design": {"dopant": "Ce", "codopant": "In", "share": 50}, "added_cations_1e14_per_cm2": {"Ce": 3.63, "In": 3.63}, "method": "Learned potentials made this structure. NEP89 quenched the two films, and PET-MAD relaxed them, and then, with every mass set to 25 u, melted the middle of the stack at 5000 K, held it at 3200 K for 4.5 ps, cooled it to 1400 K in 9 ps and then to 100 K, and relaxed it. r²SCAN in our DFT code at 500 eV (PAW, Γ point, dipole correction) then relaxed it for up to 12 steps, towards 0.12 eV/Å. Atoms tagged 0 stayed where the potentials put them, and those tagged 2 moved as one body. The undoped stacks' and crystalline oxides' values were calculated beforehand in our DFT code, with the same PAW files. A threshold shift is the vacuum step of a blank, which is the same stack with a layer of HfO₂, less this stack's.", "check_against_measurements": {"summary": "This method missed its check against measured shifts twice. At first, against the stack with no layer, only three of La, Al, Y, Mg and Sc had the right sign, where four were asked. The blank was brought in after that, and Ti, Ta, Sr and three lanthanides were tried, the last with Y standing in for them in the melt. Differences between layers were then 0.32 V off (root mean square), where 0.25 was allowed and predicting no change gives 0.44. Against the blank, ten of the 11 shifts were too negative, and two of the three measured as positive weren't reproduced. The most negative shift was about twice the largest reported for it, and for the four new elements with negative measured shifts, differences were no better than predicting none. So the check supports a large change's direction, and not its size. Most measured doses are unknown, and two values are inferred from abstracts. The other elements, and the gap, thickness and energy, are unchecked.", "properties": {"threshold shift": {"bar": "missed, with differences between layers 0.32 V off, where 0.25 was allowed and predicting no change gives 0.44, and two of three measured positive shifts not reproduced", "least_change_taken_as_resolved": "0.75 V"}}}, "limits": "There is no silicon channel, gate metal or fixed charge, and the layer was put at the interface by hand. The potentials have no explicit long-range electrostatics. PET-MAD's energies favour large dipoles more than r²SCAN's do, so it probably exaggerates differences between layers. The slab's free faces can set its gap. The melt's height is fixed by an assumed volume for each oxide, which the added thickness mostly repeats.", "zero_of_the_shifts": "The blank only adds HfO₂ to HfO₂, which should shift nothing, yet its vacuum step lies 0.26 ± 0.05 V from that of the stack with no layer, for an unknown cause. So the zero of these shifts is unsure by about that much, and those from the blank were mostly more negative than the measured ones.", "cells": 121, "threshold_shift_V": {"mean": -0.339, "standard_error": 0.061}, "added_thickness_angstrom": {"mean": 2.677, "standard_error": 0.024}, "slab_gap_r2SCAN_plus_HSE06_opening_eV": {"mean": 2.671, "standard_error": 0.078}, "energy_per_cation_from_crystalline_oxide_eV": {"mean": 0.517, "standard_error": 0.035}, "single_cells_shifts_V": [-1.49, -1.41, -0.06, -0.23, -0.15, -0.38, -1.89, -0.64, -0.23, -0.12, -0.25, -0.85, -0.07, 0.41, 0.19, -1.43, -0.75, -0.06, 0.33, -0.12, -1.06, 0.4, 0.48, -0.38, -0.53, -0.83, 0.12, 0.34, -0.03, -1.15, -0.85, 0.42, -0.61, -0.83, -0.02, -0.45, -0.84, 1.08, -0.32, -0.13, -0.13, -0.16, -0.9, 1.0, -0.03, 0.34, -0.07, -0.39, -0.21, -0.72, 0.09, 0.8, 0.5, -0.44, -0.56, -0.62, -1.04, -0.59, -0.4, -1.36, -1.26, -1.01, 0.75, 0.6, -1.3, 0.66, -1.6, 0.51, 1.55, 0.24, -1.51, -1.87, -0.42, -1.09, -0.33, 0.49, -0.93, -1.31, -0.97, -0.56, -0.45, -0.19, -0.41, -1.71, -0.72, -0.12, 0.74, -0.35, 0.58, -1.16, 0.13, -0.94, -0.37, -1.45, -0.47, -0.15, -0.24, 0.68, 0.03, 0.11, -0.23, -1.01, -0.14, 0.21, -0.19, -0.25, 0.27, -0.56, 0.33, -0.63, -0.61, -1.49, -0.8, -0.24, -0.64, -0.07, -0.63, 0.82, 0.2, -0.1, -0.11], "report": "Means over 121 cells, each ± its standard error. Learned potentials melted, quenched and relaxed them, and r²SCAN relaxed their middles further.\nLeft out: 6 because the gap was under 0.2 eV; 1 because the run crashed or passed its time limit.\nThreshold shift from the blank: −0.34 ± 0.06 V. Single cells scatter by 0.67 V, with quartiles of −0.80, −0.25 and +0.09 V.\nThat is a dipole of −0.12 ± 0.02 D for each added cation, counted positive where the hafnia's side is positive.\nFrom the stack with no layer, the shift would be −0.08 ± 0.06 V. The check against measurements didn't settle which zero is better.\nFormal ionic charges on the same atoms, with no electronic screening, would give −1.73 ± 0.32 V from the blank.\nIn 4 of the cells, HSE06 at fixed atoms moves the shift by −0.06 ± 0.05 V. That isn't included.\nNo measured shift was compared for Ce.\nNo measured shift was compared for In.\nCe: effective coordination number 4.8, with Ce–O bonds of 2.22 Å. Of its oxygens, 41% also bind Si and 54% Hf. Its depths have a standard deviation of 2.2 Å.\nIn: effective coordination number 4.8, with In–O bonds of 2.12 Å. Of its oxygens, 42% also bind Si and 54% Hf. Its depths have a standard deviation of 2.1 Å.\nAgainst the stack with no layer, Si–O–Si bridges change by −3.5 ± 0.2 a cell, and oxygens on just one Si by +7.3 ± 0.5. Against the blank, whose HfO₂ itself opens about two bridges, they change by −1.4 ± 0.2 and +3.0 ± 0.5.\nThickness added to the stack with no layer: +2.68 ± 0.02 Å. The melt was held 2.75 Å taller, by an assumed 37.8 Å³ for each added cation with its oxygen, so this thickness mostly repeats an input.\nGap of the whole slab: 2.67 ± 0.08 eV, against 5.10 in the blank. It is r²SCAN's mean of 1.24 eV, plus the 1.43 eV that HSE06 adds in 4 of the cells.\nIn r²SCAN the highest filled state lies 94% on O, with 39% in the two unmelted outer layers. In r²SCAN the lowest empty state lies 96% on Ce, with 0% in the two unmelted outer layers. A state's shares are as our DFT code divides it among the atoms, and another division would give other shares.\nEnergy to take in a cation from CeO₂ (space group 225, relaxed in r²SCAN in VASP) and In₂O₃ (space group 206, relaxed in r²SCAN in VASP): +0.52 ± 0.03 eV. It includes what the fast quench leaves in the glass.\nr²SCAN's root mean square force on the melted atoms was 0.23 eV/Å before it relaxed them. The largest force left in a cell has a median of 0.11 eV/Å, and is at most 2.83.", "run_times": ["melt and quench of 2 cells with the learned potential PET-MAD, 64 runs (166 atoms): 2,064 to 6,425 s each on 4 vCPUs (AMD EPYC, Intel Xeon).", "r²SCAN relaxation in our DFT code, 127 runs (166 atoms): 439 to 4,465 s each on 16 vCPUs (AMD EPYC, Intel Xeon).", "HSE06 single point in our DFT code, 4 runs (166 atoms): 802 to 1,595 s each on 16 vCPUs (AMD EPYC, Intel Xeon).", "r²SCAN relaxation in our DFT code, with no result as it passed its time limit: 21,604 s on 16 vCPUs (AMD EPYC)."]}